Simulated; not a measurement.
{"formula": "Ag4MnTe4", "space_group": "I-42m", "property": "electric field gradients and quadrupole couplings", "method": {"name": "r²SCAN+rVV10", "program": "dft", "known_error": "In our tests on 74 crystals, none a known magnet or with a U, 83 quadrupole couplings lay typically 10% from the measured ones, but small ones can be far off, and in four salts with nearly degenerate d orbitals Fe's Mössbauer splittings were mostly 1.6 to 3 times too large."}, "notes": ["The gradients are for atoms at rest. Vzz is the tensor's principal value of largest size. A coupling is the size of eQVzz/h, for the isotope's tabulated quadrupole moment Q (Stone, IAEA, INDC(NDS)-0833, 2021). A site's number counts its element's sites in the structure's order.", "Spin–orbit coupling is left out, which can move the gradients at and beside Te. In our tests it moved some heavy elements' by next to nothing, and Bi's in Bi₂Se₃ by over half.", "The remaining notes are on the crystal's structure and ground state.", "r²SCAN+rVV10 can give a metal moments that are too large, or that the real one lacks, and can choose the wrong order."], "caution": "Some of these results are doubtful; see the notes after them.", "values": {"sites": {"Ag1": {"Vzz_1e21_V_per_m2": 0.6, "asymmetry": 0.08}, "Ag2": {"Vzz_1e21_V_per_m2": -3.23, "asymmetry": 0.96}, "Mn": {"Vzz_1e21_V_per_m2": -0.3, "asymmetry": 0.24, "Vzz_axis": "at right angles to c", "isotope": "55Mn", "quadrupole_coupling_size_MHz": 2.42, "highest_NQR_line_MHz": 0.717}, "Te": {"Vzz_1e21_V_per_m2": 9.59, "asymmetry": 0.03}}}, "structure": {"cell": {"a": 6.289, "c": 12.904}, "sites": [["Ag", "4c", 0, 0.5, 0], ["Ag", "4e", 0, 0, 0.2416], ["Mn", "2a", 0, 0, 0], ["Te", "8i", 0.2543, 0.2543, 0.1244]], "relaxed_in": "r²SCAN+rVV10", "starting_structure": "a calculated one from the Alexandria database"}, "ground_state": {"method": "r²SCAN+rVV10", "program": "dft", "energy_above_hull_meV_per_atom": 108, "magnetic_order": "antiferromagnetic", "kind_of_order_is_decided_in_this_method": false}, "notes_on_the_results": {"notes": ["By Löwdin's projections, Mn's d orbitals hold 5.48 electrons, and dxy + dx²−y² − (dxz + dyz)/2 − dz² is −0.01, with z along the axis of Vzz. These counts move charge from anions to cations, so they compare only between sites with like neighbours, and to about 0.03 electron. A positive imbalance makes Vzz more positive, but uneven p orbitals, which aren't counted, often outweigh it.", "At Ag1, Ag2 and Te, a coarser mesh of k-points may change the gradient by up to a quarter, or by 0.04 × 10²¹ V/m² where it is small.", "The gradients are those of the magnetic state, whose order, uneven filling of the orbitals or slight distortion can give a site a gradient or an asymmetry that the structure's symmetry forbids. Where it makes a site's atoms differ, the largest is given. Vzz runs from −3.23 to +3.20 at Ag2 and from +5.86 to +9.59 at Te. An NQR line leaves out the hyperfine field of that order, which would split it.", "Where the asymmetry is near 1, Vzz's sign and axis say little.", "The remaining notes are on the crystal's structure and ground state.", "The magnetic order is undecided, since the lowest states are too close to rank with confidence.", "In its magnetic order, a distortion strains the crystal by up to 0.3% and shifts atoms by up to 0.03 Å, which is averaged out in the structure that is given."]}, "run_times": {"this_property": ["r²SCAN+rVV10 single point with electric field gradients, 2 runs (18 atoms, spin-polarised): 3.0 min (192 k-points) and 5.6 min (384 k-points) on 16 vCPUs (AMD EPYC).", "r²SCAN+rVV10 single point (18 atoms, 216 k-points, spin-polarised): 4.8 min on 16 vCPUs (AMD EPYC).", "Together these used 3.5 vCPU-hours."]}}